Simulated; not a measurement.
{"formula": "CaYAuTe3", "space_group": "Cmcm", "property": "effective masses", "method": {"name": "r²SCAN+rVV10 without spin–orbit coupling or phonons, as the bare bands' conductivity masses, averaged over each edge's carriers at 300 K", "program": "The DFT code and BoltzTraP2 26.3.1", "known_error": "In our tests against HSE06 with spin–orbit coupling, r²SCAN's mean masses were 8% off for the electrons of 12 semiconductors and 13% off for the holes of nine, which were mostly too light."}, "notes": ["A carrier's mass is the harmonic mean over directions.", "The distance to the next band is the least at one k-point, among the states within 0.1 eV of the edge.", "Spin–orbit coupling on its heavy atoms can change the masses markedly.", "Coordinates of k are in the reciprocal axes of the conventional cell.", "The remaining notes are on the crystal's structure and ground state.", "Without spin–orbit coupling, a narrow gap in r²SCAN+rVV10 of a compound of Sb, Te, Hg or Tl can be too wide as well as too narrow.", "With spin–orbit coupling a gap in r²SCAN+rVV10 is usually too narrow, so it needn't be nearer the real one than the gap without."], "values": {"electron_mass_mₑ": 0.69, "electron_masses_by_direction_mₑ": {"along a": 0.33, "along b": 1.3, "along c": 1.7}, "electron_density_of_states_mass_mₑ": 1.2, "effective_density_of_conduction_states_at_300_K_per_cm3": 3.4e+19, "conduction_bottom_at": "near k = (0, 0.69, 0)", "distance_to_the_next_conduction_band_eV": 0.0, "hole_mass_mₑ": 0.5, "hole_masses_by_direction_mₑ": {"along a": 0.27, "along c": 0.57, "along b": 1.9}, "hole_density_of_states_mass_mₑ": 0.79, "effective_density_of_valence_states_at_300_K_per_cm3": 1.8e+19, "valence_top_at": "Γ", "distance_to_the_next_valence_band_eV": 0.0}, "structure": {"cell": {"a": 4.254, "b": 14.389, "c": 11.301}, "sites": [["Ca", "4c", 0, 0.2287, 0.25], ["Y", "4a", 0, 0, 0], ["Au", "4c", 0, 0.5304, 0.25], ["Te", "4c", 0, 0.9028, 0.25], ["Te", "8f", 0, 0.3523, 0.5593]], "relaxed_in": "r²SCAN+rVV10", "starting_structure": "a calculated one from the Alexandria database"}, "ground_state": {"method": "r²SCAN+rVV10", "program": "dft", "energy_above_hull_meV_per_atom": 51, "magnetic_order": "none"}, "run_times": {"this_property": ["r²SCAN+rVV10 single point with band energies, 6 runs (12 atoms, 80 k-points): from 11 s (bands at 69 k-points) to 49 s (bands at 320 k-points) on 16 vCPUs (AMD EPYC), summing to 2.2 min.", "r²SCAN+rVV10 single point with band energies (12 atoms, 80 k-points, bands at 1 k-point): 10 s on 4 vCPUs (Intel Xeon).", "BoltzTraP2, band interpolation and Boltzmann transport (12 atoms, 5 bands, 466 irreducible k-points): 18 s on 4 vCPUs (Intel Xeon).", "Together these used 37 vCPU-minutes."]}}